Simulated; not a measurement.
{"formula": "Fe2CoGa", "space_group": "F-43m", "property": "relaxed structure and ground state", "method": {"name": "OFR2", "program": "VASP 6.6.1", "in_general": "The crystal is relaxed with density functional theory in VASP, a plane-wave PAW code, using OFR2, a meta-GGA functional that takes the density's Laplacian in place of the orbitals' kinetic energy, with spin. DFT starts from a learned potential's guess (PET-MAD or PET-OMat) where that lies near the starting structure, and from the starting structure too where the guess goes far. A few collinear magnetic orders are tried wherever a moment survives, and the relaxation keeps the starting symmetry unless such an order lowers it. All this is at 0 K, for perfectly ordered crystals, without zero-point energy, spin–orbit coupling, a Hubbard U or long-range dispersion forces. VASP gives the energies, forces and stresses, and our own optimiser moves the atoms and the cell, with the stress corrected for the finite cutoff. In our tests 14 of 17 magnets with up to four atoms gave a result, for 4 to 38 core-hours each, and most larger ones hadn't after three hours on 16 CPUs. Its stress missed its energy's slope by enough to move the volumes of elemental H, Mn and Fe by 4 to 5%, and its forces on Zr were noisy by up to 0.08 eV/Å. Two elements that it doesn't take here converged in it to energies that seem too low by over 0.1 eV per atom, and a compound could do the same.", "caveats": ["In our tests this functional took one or more elements, which it isn't run on, to energies that seem too low by over 0.1 eV per atom. A compound could do the same."]}, "structure": {"cell": {"a": 5.658}, "sites": [["Fe", "4a", 0, 0, 0], ["Fe", "4c", 0.25, 0.25, 0.25], ["Co", "4b", 0.5, 0.5, 0.5], ["Ga", "4d", 0.75, 0.75, 0.75]], "relaxed_in": "OFR2", "starting_structure": "a calculated one from the Materials Project", "before_relaxation": {"space_group": "F-43m", "cell": {"a": 5.711}, "sites": [["Fe", "4a", 0, 0, 0], ["Fe", "4c", 0.25, 0.25, 0.25], ["Co", "4b", 0.5, 0.5, 0.5], ["Ga", "4d", 0.75, 0.75, 0.75]]}}, "values": {"volume_Å3_per_atom": 11.32, "density_g_per_cm3": 8.81, "formation_energy_eV_per_atom": -0.147, "band_gap_eV": 0.0, "magnetic_order": "ferromagnetic", "net_spin_moment_μB_per_formula_unit": 5.35, "largest_atomic_spin_moment_μB": 2.57}, "notes_on_the_results": {"notes": ["Relaxed Fe₂CoGa: space group F-43m, 4 atoms in the primitive cell, 11.32 Å³ per atom, 8.81 g/cm³", "Neighbours: Fe1 has 4 Fe at 2.45 Å, 4 Ga at 2.45 Å and 6 Co at 2.83 Å. Fe2 has 4 Co at 2.45 Å, 4 Fe at 2.45 Å and 6 Ga at 2.83 Å. Co has 10 Fe (4 at 2.45 and 6 at 2.83 Å) and 4 Ga at 2.45 Å. Ga has 4 Co at 2.45 Å and 10 Fe (4 at 2.45 and 6 at 2.83 Å).", "Formation energy: −0.147 eV per atom, from ferromagnetic bcc Fe (space group Im-3m), ferromagnetic hcp Co (space group P6_3/mmc) and α-Ga (space group Cmce).", "Magnetism: ferromagnetic, with a net moment of 5.35 μB per formula unit (μ₀M = 1.378 T). The moments within atomic spheres, whose radii are about 0.4 of each atom's shortest bond and so grow with it, are Fe1 1.89, Fe2 2.57, Co 1.18, Ga −0.05 μB.", "This is the lowest state found from 17 collinear starts. On the structure relaxed from parallel spins, rougher runs with fewer k-points give the states these energies in meV per Fe or Co atom, by the share of pairs that are opposed: parallel, 0; 1/4 of Fe1–Fe2 at 2.45 Å and half of Co–Fe1 at 2.83 Å, +78; 1/4 of Fe1–Fe2 at 2.45 Å and 1/3 of Co–Fe1 at 2.83 Å, +81. With each relaxed and with the full k-points, the best other state lies 76 meV per Fe or Co atom higher. The list leaves out further states, from +133 up.", "Band gap (OFR2): none, so it is a metal. The density of states at the Fermi level, averaged over about 0.1 eV, is 0.87 per eV per atom. Its spin polarisation is 39%, in favour of the minority spin."]}, "run_times": {"this_calculation": ["The learned potential PET-OMat, first guess at the structure, which DFT may not use (4 atoms): 11 s on 4 vCPUs (AMD EPYC).", "VASP, OFR2 single point, 18 runs (light settings): from 70 s (4 atoms, 8×8×8 k-mesh) to 84 min (8 atoms, 256 k-points, spin-polarised) on 4 vCPUs (AMD EPYC), summing to 5.2 h.", "VASP, OFR2 single point, 3 runs (spin-polarised): from 7.7 min to 19 min (both of those: 8 atoms, 500 k-points) on 16 vCPUs, summing to 42 min.", "The learned potential PET-OMat, finite-difference Hessian to precondition DFT's relaxation, 4 runs: from 9 s (4 atoms) to 12 s (8 atoms) on 4 vCPUs (Intel Xeon), summing to 43 s.", "VASP, OFR2 relaxation, 4 runs (spin-polarised): from 5.8 min (4 atoms, 432 k-points, 3 steps) to 14 min (8 atoms, 256 k-points, 4 steps) on 16 vCPUs, summing to 39 min.", "VASP, OFR2 single point with band energies (4 atoms, 13×13×13 k-mesh, bands at 96 k-points, spin-polarised): 43 min on 16 vCPUs (AMD EPYC).", "Together these used 54 vCPU-hours."]}}